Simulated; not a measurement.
{"formula": "Be5Te3Se2", "space_group": "I-4m2", "property": "point defect", "of": {"defect": "N on Te's site", "site": ["Te", "2c", 0, 0.5, 0.25]}, "method": {"name": "HSE06 supercell at one k-point, with the atoms held where r²SCAN left them after a search in PBEsol, and corrected for its size", "program": "VASP 6.6.1, with our DFT code for the band gap and the permittivities, and pydefect 0.10.1 for the correction"}, "notes": ["Charges from +1 to −1 were calculated, in a supercell of 90 atoms whose images lie 11.6 Å apart. There, at one mean-value k-point, away from Γ, VASP relaxed nine defect structures with PBEsol, and then, with r²SCAN, the best at each charge that the defect held. A relaxation stops, often at its first step in the second functional, once it is predicted to gain under 4 meV more in the first or 8 meV in the second, and that gain is counted. One that runs out of steps may have up to 50 meV left. The size correction (after Kumagai and Oba) uses a static permittivity of 8.0 to 8.2 by axis. Of two sites it is on the one that is lowest at a charge of −1, by 0.01 eV in PBEsol. Its other charges were started only there, and on another site its levels may differ.", "Only the nearest neighbours are listed, so longer bonds may be left out.", "The remaining notes are on the crystal's structure and ground state.", "The gap in r²SCAN is typically 20 to 30% too narrow, by our tests.", "With spin–orbit coupling a gap in r²SCAN is usually too narrow, so it needn't be nearer the real one than the gap without."], "caution": "Some of these results are doubtful; see the notes after them.", "values": {"host_band_gap_eV": 2.66, "stable_charges": [0, -1], "transition_levels": [{"charges": "0/-1", "above_valence_band_eV": 0.11, "below_conduction_band_eV": 2.55, "kind": "shallow acceptor"}]}, "structure": {"cell": {"a": 3.871, "c": 27.197}, "sites": [["Be", "2a", 0, 0, 0], ["Be", "4e", 0, 0, 0.1968], ["Be", "4e", 0, 0, 0.4098], ["Te", "2c", 0, 0.5, 0.25], ["Te", "4f", 0, 0.5, 0.6437], ["Se", "4f", 0, 0.5, 0.0451]], "relaxed_in": "r²SCAN", "starting_structure": "a calculated one, made by putting other elements into a structure from the Materials Project or the Crystallography Open Database and relaxing it with the learned potential PET-OMat"}, "ground_state": {"method": "r²SCAN", "program": "our DFT code", "energy_above_hull_meV_per_atom": 34, "magnetic_order": "none"}, "notes_on_the_results": {"notes": ["VASP then ran HSE06 on two of the defect's structures and on the perfect cell, with the atoms held. Those are the states that were stable in r²SCAN or might become so, and the hybrid hasn't tested any other charge. The valence-band top is the perfect cell's highest level, moved by r²SCAN's step from its k-point to the true top, and the gap of 2.7 eV is HSE06's by our DFT code. These values leave out spin–orbit coupling, which narrows the ground state's gap by 0.27 eV.", "As the Fermi level rises through the gap, the defect's charge goes from 0 to −1. (0/−1) is shallow: no deeper state of its hole was found, and a hydrogen-like model with a calculated band mass of 0.53 free-electron masses binds it by roughly 0.11 eV. No positive state was found to be stable in the gap.", "Counting from the valence-band top, the study from r²SCAN's energies, in the same gap, has (0/−1) shallow, about 0.11 eV from the valence-band top by a hydrogen-like model.", "At a charge of −1, it has 4 Be at 1.70 Å, where Te had 4 Be at 2.42 Å, and 4 Be atoms have moved 0.7 Å towards the defect's site.", "In HSE06 some of the charge is in a band at a charge of 0, so that state is left out.", "These further numbers aren't settled. A state at a charge of 0 isn't counted, since some of the charge is in a band. If it is counted, then by HSE06's own states, at 0 and −1, (0/−1) lies 0.09 eV above the valence-band top. The energy of so spread a hole depends on the cell. At its one k-point, the perfect crystal's highest filled level lies 0.20 eV below the valence-band top, and the hole gains up to 0.07 eV by exchange with itself.", "A shallow level's depth isn't the hybrid's own, since the model takes its mass and permittivity from the study in r²SCAN. HSE06 often makes so wide a gap too narrow, by a few tenths of an eV or, in the widest, by over 2 eV, so levels may lie further from one edge or both than is given, and one just inside the true gap may be missed."], "on_the_method": {"known_error": "Only two deep acceptors' levels were checked, which were 0.06 and 0.13 eV deeper than measured."}}, "run_times": {"this_property": ["Our DFT code, r²SCAN single point (10 atoms, 49 k-points): 9 s on 4 vCPUs (AMD EPYC).", "Our DFT code, HSE06 single point with band energies (10 atoms, 49 k-points, bands at 3 k-points): 67 s on 16 vCPUs (AMD EPYC).", "Our DFT code, r²SCAN single point with band energies (10 atoms, 144 k-points, bands at 4 k-points): 11 s on 4 vCPUs (AMD EPYC).", "Our DFT code, r²SCAN DFPT Γ-point phonons, permittivity and Born charges with their ground state (10 atoms, 81 k-points, further k-points of its own for the field's response): 34 s on 16 vCPUs (AMD EPYC).", "pydefect, finite-size charge corrections, 9 runs: 2 to 3 s each on 4 vCPUs, summing to 24 s.", "Its runs, timed or not, include those on the perfect crystal, and the semilocal search for the defect's structures."]}}